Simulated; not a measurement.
{"formula": "Ti3FePd12", "space_group": "P4/mmm", "property": "orbital make-up of the electronic states", "method": {"name": "r²SCAN, with Löwdin's projections of the states", "program": "our DFT code", "known_error": "In our tests on 61 crystals, our DFT code and VASP agreed within 0.05 eV on a centre and 1 point on a share nine times in ten, but another choice of orbitals often changes a share by 10 to 60% of itself, and typically moves a centre by 0.1 eV, or by 0.3 for an early metal's d and 0.7 for a metal's p."}, "notes": ["Our DFT code projects the states on free atoms' orbitals, made orthogonal by Löwdin's method, and our own script averages over energy, so counts and shares are approximate.", "A shell's centre is the mean energy of the middle 80% of its filled states, over all its element's atoms, and its marks are the means around their 10% and 90% points. Its count includes its share of the bonds, so a formally empty shell has one too.", "Energies are from the Fermi level, and states are counted down to −12 eV, or −17 for Ti 3d. A shell may have gaps between its marks, so its centre is a mean and needn't be a level. Weight in a distant band can pull a mark far out, and the centre too.", "Densities of states are of both spins, and are converged to about 5%, except beside narrow peaks and in dips. Those at the Fermi level are averaged over about 0.1 eV, so beside a steep edge they take in its tail.", "The rest of the states lies in shells that aren't named, such as most elements' outer s, or in no orbital, as between the atoms. Most metals' empty p shells aren't projected on, so their neighbours' counts and shares take in part of that weight.", "The remaining notes are on the crystal's structure and ground state.", "r²SCAN can give a metal moments that are too large, or that the real one lacks, and can choose the wrong order."], "structure": {"cell": {"a": 3.885, "c": 15.554}, "sites": [["Ti", "1a", 0, 0, 0], ["Ti", "2g", 0, 0, 0.2545], ["Fe", "1b", 0, 0, 0.5], ["Pd", "1c", 0.5, 0.5, 0], ["Pd", "1d", 0.5, 0.5, 0.5], ["Pd", "2h", 0.5, 0.5, 0.2494], ["Pd", "4i", 0, 0.5, 0.1246], ["Pd", "4i", 0, 0.5, 0.3741]], "relaxed_in": "r²SCAN", "starting_structure": "a calculated one from the Alexandria database"}, "values": {"filled_shells": {"Ti 3d": {"electrons_per_atom": 2.6, "centre_eV": -2.68, "lower_mark_eV": -5.1, "upper_mark_eV": -0.6}, "Fe 3d": {"electrons_per_atom": 6.3, "centre_eV": -4.23, "lower_mark_eV": -5.6, "upper_mark_eV": -1.3}, "Pd 4d": {"electrons_per_atom": 9.3, "centre_eV": -3.21, "lower_mark_eV": -5.1, "upper_mark_eV": -1.2}}, "states_at_the_fermi_level_per_eV_per_atom": 0.13, "mean_states_per_eV_per_atom_in_ranges_from_the_fermi_level": {"−1.5 to 0 eV": 0.86, "−0.3 to 0 eV": 0.36, "0 to 0.3 eV": 0.14, "0 to 1.5 eV": 1.11}, "shares_at_the_fermi_level_percent": {"Ti 3d": 28, "Pd 4d": 27, "Fe 3d": 15, "the rest": 30}, "states_at_the_fermi_level_per_eV_per_atom_of_its_element": {"Ti 3d": 0.19, "Fe 3d": 0.31, "Pd 4d": 0.046}}, "ground_state": {"method": "r²SCAN", "program": "our DFT code", "energy_above_hull_meV_per_atom": 0, "magnetic_order": "antiferromagnetic"}, "notes_on_the_results": {"notes": ["Within 1.5 eV of the Fermi level the density of states, per eV and atom and averaged over about 0.1 eV, is highest (2.03) at +0.90 eV. It stays above half of that from +0.63 to +1.48 eV. Within 1.5 eV of the Fermi level it is lowest (0.12) at +0.05 eV."]}, "run_times": {"this_property": ["Our DFT code, r²SCAN single point with density of states (32 atoms, 225 k-points, 1,377-point k-mesh for the density of states, spin-polarised): 5.5 min on 16 vCPUs (AMD EPYC)."]}}